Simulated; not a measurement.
{"formula": "Y6NiS5", "space_group": "C2/m", "property": "relaxed structure and formation energy", "method": {"name": "r²SCAN", "program": "dft", "known_error": "On compounds other than oxides and halides in our tests, it missed measured formation enthalpies by 0.06 eV per atom and volumes by 1.6% on average. Its competing phases and elements may have used one too. Put on one zero, their energies agreed within 0.13 meV per atom in nine of ten, but about one magnetic run in fifty ended in another state."}, "notes": ["A learned potential took the relaxation's first steps, and DFT finished it. No distortion of lower symmetry was looked for, except any that an order of spins or orbitals brings, so the crystal may be unstable against one.", "The hull is built from a list of measured and predicted phases of these elements, in the same method. Most of those were relaxed by a learned potential and then loosely by DFT, which in a few left the potential's cell as it was.", "In our tests the cohesive energies of 22 transition metals missed by 0.4 eV per atom on average, and a compound carries its elements' errors in proportion.", "The states at the Fermi level are averaged over about 0.1 eV.", "A label such as Y1 counts that element's sites, in the structure's order.", "Our list of phases has no other structure of this formula, so none was compared."], "structure": {"cell": {"a": 6.821, "b": 11.805, "c": 6.805, "beta": 109.74}, "sites": [["Y", "4i", 0.241, 0, 0.756], ["Y", "8j", 0.2398, 0.1606, 0.2406], ["Ni", "2a", 0, 0, 0], ["S", "2d", 0, 0.5, 0.5], ["S", "4g", 0, 0.3342, 0], ["S", "4h", 0, 0.1739, 0.5]], "relaxed_in": "r²SCAN", "before_relaxation": {"source": "a calculated one from the Alexandria database", "space_group": "C2/m", "cell": {"a": 6.825, "b": 11.812, "c": 6.808, "beta": 109.67}, "sites": [["Y", "4i", 0.2441, 0, 0.7539], ["Y", "8j", 0.2425, 0.1631, 0.2427], ["Ni", "2a", 0, 0, 0], ["S", "2d", 0, 0.5, 0.5], ["S", "4g", 0, 0.3345, 0], ["S", "4h", 0, 0.1725, 0.5]]}}, "values": {"formation_energy_eV_per_atom": -1.974, "energy_above_hull_meV_per_atom": 0, "cohesive_energy_eV_per_atom": 5.65, "band_gap_eV": 0.0, "states_at_fermi_level_per_eV_per_atom": 0.27, "unenhanced_sommerfeld_coefficient_mJ_per_K2_per_mol_of_atoms": 0.64, "density_g_per_cm3": 4.85, "volume_Å3_per_atom": 21.49, "magnetic_order": "none", "dimensions_of_bonding": 3, "is_polar": false, "nearest_neighbours_Å": {"Y–Ni": 2.67, "Y–S": 2.78}, "neighbours": {"Y1": "1 Ni at 2.70 Å and 5 S (2 at 2.78, 2 at 2.83 and 1 at 2.87 Å)", "Y2": "1 Ni at 2.67 Å and 5 S (2 at 2.78, 2 at 2.79 and 1 at 2.82 Å)", "Ni": "6 Y (4 at 2.67 and 2 at 2.70 Å) [octahedron]", "S1": "6 Y (4 at 2.78 and 2 at 2.87 Å)", "S2": "6 Y (4 at 2.78 and 2 at 2.79 Å)", "S3": "6 Y (2 at 2.79, 2 at 2.82 and 2 at 2.83 Å)"}, "shortest_distances_of_other_pairs_Å": {"Y–Y": 3.77}, "lowest_mixture_of_other_formulas": [{"formula": "Y5NiS4", "space_group": "C2/m", "share_of_atoms": 0.833, "formation_energy_eV_per_atom": -1.888, "structure_is_from": "Alexandria"}, {"formula": "YS", "space_group": "Fm-3m", "share_of_atoms": 0.167, "formation_energy_eV_per_atom": -2.264, "structure_is_from": "the Materials Project"}], "energy_above_that_mixture_meV_per_atom": -24}, "notes_on_the_results": {"notes": ["Through its 5 S, each Y shares edges with 8 Y, and corners with 9 Y (Y–S–Y 85 to 180°). That count leaves out Ni.", "The formation energy is relative to hcp Y (ferromagnetic in r²SCAN, unlike the real metal; the moments lower that metal by about 40 meV per Y atom), ferromagnetic fcc Ni and orthorhombic S₈.", "The relaxed crystal is itself among the listed phases, one from Alexandria.", "No lower state came from starting with parallel spins."]}, "run_times": {"relaxation_and_ground_state": ["The learned potential PET-OMat, first guess at the structure, which DFT may not use (12 atoms): 8 s on 4 vCPUs (Intel Xeon).", "r²SCAN single point, 2 runs (12 atoms): 14 s (5×5×5 k-mesh, light settings) and 16 s (36 k-points, spin-polarised) on 4 vCPUs (AMD EPYC).", "r²SCAN single point, 3 runs (12 atoms): from 11 s to 14 s (both of those: 5×5×5 k-mesh, spin-polarised, light settings) on 16 vCPUs (AMD EPYC), summing to 37 s.", "r²SCAN relaxation (12 atoms, 180 k-points, 5 steps): 17 s on 16 vCPUs (AMD EPYC).", "r²SCAN single point with band energies (12 atoms, 192 k-points, bands at 272 k-points): 17 s on 16 vCPUs (AMD EPYC).", "Together these used 21 vCPU-minutes."]}}